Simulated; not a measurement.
{"formula": "Rb4K2Fe2O5", "space_group": "C2/m", "property": "Bader charges", "method": {"name": "r²SCAN+U (U = 2.5 eV on Fe), with Bader's analysis of the density", "program": "our DFT code", "known_error": "In our tests on over 100 crystals, our DFT code's and VASP's mean charges of an element differed by 0.01 e in the median, and by about 0.3 e at most, in perchlorates, where our DFT code's match a calculation with all the electrons."}, "notes": ["A Bader charge is not an oxidation state: in a salt it's usually smaller, and in an alloy it also counts how the atoms share the space.", "Our own script averages the atoms' charges, and gives any maximum of the density on a bond between two like atoms of a non-metal or metalloid to those atoms.", "The remaining notes are on the crystal's structure and ground state.", "In our tests on oxides, the gap in r²SCAN with a U missed measured ones by 0.5 eV on average, and was about as often too wide as too narrow.", "r²SCAN+U can choose the wrong magnetic order, or give one to a crystal that really has none."], "values": {"mean_charges_e": {"Rb": 0.8, "K": 0.8, "Fe": 1.12, "O": -1.4}, "mean_basin_volumes_Å3": {"Rb": 27.1, "K": 20.0, "Fe": 17.8, "O": 18.9}}, "structure": {"cell": {"a": 6.903, "b": 11.776, "c": 6.854, "beta": 90.56}, "sites": [["Rb", "4g", 0, 0.2421, 0], ["Rb", "4i", 0.3336, 0, 0.6815], ["K", "4h", 0, 0.2213, 0.5], ["Fe", "4i", 0.1978, 0, 0.195], ["O", "2a", 0, 0, 0], ["O", "8j", 0.2048, 0.3626, 0.712]], "relaxed_in": "r²SCAN+U (U = 2.5 eV on Fe)", "starting_structure": "a calculated one from the Open Quantum Materials Database"}, "ground_state": {"method": "r²SCAN+U", "program": "our DFT code", "energy_above_hull_meV_per_atom": 0, "magnetic_order": "antiferromagnetic"}, "run_times": {"this_property": ["Our DFT code, r²SCAN+U single point with Bader charges (26 atoms, 64 k-points, spin-polarised): 56 s on 16 vCPUs (AMD EPYC)."]}}